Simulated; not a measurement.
{"formula": "CeCu2Ge2", "space_group": "I4/mmm", "property": "Bader charges", "method": {"name": "r²SCAN, with Bader's analysis of the density", "program": "our DFT code", "known_error": "In our tests on over 100 crystals, our DFT code's and VASP's mean charges of an element differed by 0.01 e in the median, and by about 0.3 e at most, in perchlorates, where our DFT code's match a calculation with all the electrons."}, "notes": ["A Bader charge is not an oxidation state: in a salt it's usually smaller, and in an alloy it also counts how the atoms share the space.", "Our own script averages the atoms' charges, and gives any maximum of the density on a bond between two like atoms of a non-metal or metalloid to those atoms.", "Electrons between the atoms, as in an electride, count as an atom's unless the density has a maximum there.", "The remaining notes are on the crystal's structure and ground state.", "r²SCAN leaves the 4f electron of trivalent Ce at the Fermi level, which can make an insulator a metal. A partly filled 4f shell has several states in r²SCAN, and a calculation can end in one that is up to 0.1 eV per atom above the lowest.", "r²SCAN can give a metal moments that are too large, or that the real one lacks, and can choose the wrong order."], "caution": "The crystal's structure or ground state is in some doubt; see the notes after the results.", "values": {"mean_charges_e": {"Ce": 1.51, "Cu": -0.15, "Ge": -0.6}, "mean_basin_volumes_Å3": {"Ce": 20.6, "Cu": 14.2, "Ge": 19.4}}, "structure": {"cell": {"a": 4.145, "c": 10.219}, "sites": [["Ce", "2a", 0, 0, 0], ["Cu", "4d", 0, 0.5, 0.25], ["Ge", "4e", 0, 0, 0.3769]], "relaxed_in": "r²SCAN", "starting_structure": "a calculated one from the Materials Project"}, "ground_state": {"method": "r²SCAN", "program": "our DFT code", "energy_above_hull_meV_per_atom": 0, "magnetic_order": "antiferromagnetic"}, "notes_on_the_results": {"notes": ["The remaining notes are on the crystal's structure and ground state.", "Learned potentials relaxed some other structures of this formula and put them higher, and DFT didn't calculate them, so one may still be lower."]}, "run_times": {"this_property": ["Our DFT code, r²SCAN single point with Bader charges (10 atoms, 480 k-points, spin-polarised): 76 s on 16 vCPUs (AMD EPYC)."]}}